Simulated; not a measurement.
{"formula": "LaScMg4", "space_group": "Cm", "property": "electric field gradients and quadrupole couplings", "method": {"name": "r²SCAN", "program": "dft", "known_error": "In our tests on 74 crystals, none a known magnet or with a U, 83 quadrupole couplings lay typically 10% from the measured ones, but small ones can be far off, and in four salts with nearly degenerate d orbitals Fe's Mössbauer splittings were mostly 1.6 to 3 times too large."}, "notes": ["The gradients are for atoms at rest. Vzz is the tensor's principal value of largest size. A coupling is the size of eQVzz/h, for the isotope's tabulated quadrupole moment Q (Stone, IAEA, INDC(NDS)-0833, 2021). A site's number counts its element's sites in the structure's order.", "The gradients are those of the magnetic state, whose order, uneven filling of the orbitals or slight distortion can give a site a gradient or an asymmetry that the structure's symmetry forbids. Where it makes a site's atoms differ, the largest is given. An NQR line leaves out the hyperfine field of that order, which would split it."], "caution": "Some of these results are doubtful; see the notes after them.", "values": {"sites": {"La": {"Vzz_1e21_V_per_m2": 23.3, "asymmetry": 0.17, "isotope": "139La", "quadrupole_coupling_size_MHz": 116, "highest_NQR_line_MHz": 24.8}, "Sc": {"Vzz_1e21_V_per_m2": -1.45, "asymmetry": 0.56, "Vzz_axis": "along b (towards a neighbouring Sc)", "isotope": "45Sc", "quadrupole_coupling_size_MHz": 7.7, "highest_NQR_line_MHz": 1.59}, "Mg1": {"Vzz_1e21_V_per_m2": -0.87, "asymmetry": 0.46, "isotope": "25Mg", "quadrupole_coupling_size_MHz": 4.19, "highest_NQR_line_MHz": 1.21}, "Mg2": {"Vzz_1e21_V_per_m2": 1.04, "asymmetry": 0.8, "isotope": "25Mg", "quadrupole_coupling_size_MHz": 4.98, "highest_NQR_line_MHz": 1.36}, "Mg3": {"Vzz_1e21_V_per_m2": 1.02, "asymmetry": 0.31, "isotope": "25Mg", "quadrupole_coupling_size_MHz": 4.9, "highest_NQR_line_MHz": 1.44}, "Mg4": {"Vzz_1e21_V_per_m2": 0.44, "asymmetry": 0.31, "isotope": "25Mg", "quadrupole_coupling_size_MHz": 2.12, "highest_NQR_line_MHz": 0.623}}}, "structure": {"cell": {"a": 12.656, "b": 3.285, "c": 9.048, "beta": 124.2}, "sites": [["La", "2a", 0, 0, 0], ["Sc", "2a", 0.2059, 0, 0.6549], ["Mg", "2a", 0.4663, 0, 0.3184], ["Mg", "2a", 0.4803, 0, 0.6569], ["Mg", "2a", 0.7401, 0, -0.0026], ["Mg", "2a", 0.7512, 0, 0.3692]], "relaxed_in": "r²SCAN", "starting_structure": "a calculated one from the Alexandria database"}, "ground_state": {"method": "r²SCAN", "program": "dft", "energy_above_hull_meV_per_atom": 105, "magnetic_order": "ferromagnetic", "kind_of_order_is_decided_in_this_method": false}, "notes_on_the_results": {"notes": ["At La, Mg1, Mg2, Mg3 and Mg4, a coarser mesh of k-points may change the gradient by up to a quarter, or by 0.04 × 10²¹ V/m² where it is small.", "The remaining notes are on the crystal's structure and ground state.", "The magnetic order is undecided, since the lowest states are too close to rank with confidence. DFT often gives a metal weak moments that the real one lacks, so this one's may not be real."]}, "run_times": {"this_property": ["r²SCAN single point with electric field gradients, 2 runs (6 atoms, spin-polarised): 2.2 min (1,176 k-points) and 6.0 min (2,673 k-points) on 16 vCPUs (Intel Xeon)."]}}